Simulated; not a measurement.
{"formula": "Sr2CrO4", "space_group": "Pna2_1", "property": "effective masses", "method": {"name": "r²SCAN+U without spin–orbit coupling or phonons, as the bare bands' conductivity masses, averaged over each edge's carriers at 300 K", "program": "The DFT code and BoltzTraP2 26.3.1"}, "notes": ["A carrier's mass is the harmonic mean over directions.", "The distance to the next band is the least at one k-point, among the states within 0.1 eV of the edge.", "The moments are held in their order, which a real crystal may have lost at 300 K. Another order, even of nearly the same energy, can halve or double a heavy mass.", "Values are capped at 50 mₑ. A heavier mass is only rough, and the interpolation's noise can make it far too light.", "These masses can depend strongly on the U, and with the same U two codes differed by a quarter in one of our tests. Real carriers in such a crystal may hop as small polarons, which are left out.", "Coordinates of k are in the reciprocal axes of the conventional cell.", "The remaining notes are on the crystal's structure and ground state.", "In our tests on oxides, the gap in r²SCAN with a U missed measured ones by 0.5 eV on average, and was about as often too wide as too narrow.", "r²SCAN+U can choose the wrong magnetic order, or give one to a crystal that really has none."], "caution": "Some of these results are doubtful; see the notes after them.", "values": {"electron_mass_mₑ": "over 50", "electron_masses_by_direction_mₑ": {"along c": "over 50", "along b": "over 50", "along a": "over 50"}, "electron_density_of_states_mass_mₑ": 17, "effective_density_of_conduction_states_at_300_K_per_cm3": 1.8e+21, "conduction_bottom_at": "near k = (0, 0.3, 0)", "distance_to_the_next_conduction_band_of_its_spin_eV": 0.0, "hole_mass_mₑ": 16, "hole_masses_by_direction_mₑ": {"along b": 7.5, "along c": 20, "along a": "over 50"}, "hole_density_of_states_mass_mₑ": 13, "effective_density_of_valence_states_at_300_K_per_cm3": 1.1e+21, "valence_top_at": "zone-boundary point k = (0.5, 0.5, 0.5)", "distance_to_the_next_valence_band_of_its_spin_eV": 0.0}, "structure": {"cell": {"a": 14.157, "b": 5.809, "c": 10.014}, "sites": [["Sr", "4a", 0.0477, 0.2282, 0], ["Sr", "4a", 0.1199, 0.1908, 0.3641], ["Sr", "4a", 0.1301, 0.7219, 0.7755], ["Sr", "4a", 0.2048, 0.6903, 0.1389], ["Cr", "4a", 0.0245, 0.2755, 0.65], ["Cr", "4a", 0.2286, 0.6954, 0.4917], ["O", "4a", 0.0129, 0.054, 0.7671], ["O", "4a", 0.0302, 0.475, 0.22], ["O", "4a", 0.0453, 0.7798, 0.0056], ["O", "4a", 0.1225, 0.8422, 0.5258], ["O", "4a", 0.1386, 0.3634, 0.5996], ["O", "4a", 0.1997, 0.14, 0.135], ["O", "4a", 0.2061, 0.445, 0.9295], ["O", "4a", 0.2558, -0.0007, 0.8579]], "relaxed_in": "r²SCAN+U (U = 1 eV on Cr)", "starting_structure": "a measured one from the Crystallography Open Database"}, "ground_state": {"method": "r²SCAN+U", "program": "dft", "energy_above_hull_meV_per_atom": 0, "magnetic_order": "antiferromagnetic", "kind_of_order_is_decided_in_this_method": false}, "notes_on_the_results": {"notes": ["Electrons, whose edge lies at a point near k = (0, 0.3, 0): 69 mₑ along c, 77 along b and 250 along a, with a harmonic mean of 95. Their density-of-states mass, with all bands and valleys, is 17.4 mₑ. At the edge's own wavevector, the next band of its spin lies 0.04 eV higher. Among the states within 0.1 eV of the edge, that vertical distance falls to zero.", "Holes, whose edge lies at the zone-boundary point k = (0.5, 0.5, 0.5): 7.54 mₑ along b, 20.3 along c and over 2800 along a, with a harmonic mean of 16.5. Their density-of-states mass, with all bands and valleys, is 12.7 mₑ. Two bands of one spin meet at the edge, to within 5 meV.", "HSE06 puts the valence top at zone-boundary point k = (0, 0.5, 0.5), so the holes' masses may differ from these.", "The gap of these bands, 1.97 eV, is well under HSE06's, 3.58, but HSE06 can overstate the gaps of such compounds, so either may be the nearer.", "The remaining notes are on the crystal's structure and ground state.", "The magnetic order is undecided, since the lowest states are too close to rank with confidence."], "on_the_method": {"known_error": "We have no test on magnets or on bands as narrow as its electrons' and holes', whose masses depend strongly on the functional and the U, and whose real carriers often hop as small polarons."}}, "run_times": {"this_property": ["r²SCAN+U single point with band energies, 7 runs (56 atoms, 48 k-points, spin-polarised): from 93 s (bands at 2 k-points) to 9.3 min (bands at 160 k-points) on 16 vCPUs (AMD EPYC), summing to 42 min.", "BoltzTraP2, band interpolation and Boltzmann transport (56 atoms, 30 bands, 105 irreducible k-points): 7 s on 4 vCPUs (Intel Xeon).", "Together these used 11 vCPU-hours."]}}